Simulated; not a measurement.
{"formula": "NbCo2B", "space_group": "P2_1/c", "property": "relaxed structure and formation energy", "method": {"name": "r²SCAN", "program": "dft", "known_error": "On magnetic metals in our tests, it missed measured formation enthalpies by 0.08 eV per atom and volumes by 2% on average. Its competing phases and elements may have used one too. Put on one zero, their energies agreed within 0.13 meV per atom in nine of ten, but about one magnetic run in fifty ended in another state."}, "notes": ["A learned potential took the relaxation's first steps, and DFT finished it. No distortion of lower symmetry was looked for, except any that an order of spins or orbitals brings, so the crystal may be unstable against one.", "The hull is built from a list of measured and predicted phases of these elements, in the same method. Most of those were relaxed by a learned potential and then loosely by DFT, which in a few left the potential's cell as it was.", "In our tests the cohesive energies of 22 transition metals missed by 0.4 eV per atom on average, and a compound carries its elements' errors in proportion.", "The states at the Fermi level are averaged over about 0.1 eV.", "A label such as Co1 counts that element's sites, in the structure's order.", "The formation energy is relative to bcc Nb, ferromagnetic fcc Co (lower in r²SCAN than its usual form) and α-rhombohedral B.", "r²SCAN puts the magnetic metals Cr, Fe and Co too low in energy beside many of their compounds, so one that has been made can seem unstable, most of all where that element is among its competing phases. In our tests, the formation energies of CoSb, Co₂P, Zr₂Co, HfCo₂, FeGe, FeSi and Cr₃Si lay about 0.1 to 0.2 eV per atom above measured ones, but those of Pt's alloys with Cr or Fe (CrPt₃, FePt, FePt₃ and Fe₃Pt) lay about as far below.", "r²SCAN can give a metal moments that are too large, or that the real one lacks, and can choose the wrong order."], "values": {"formation_energy_eV_per_atom": -0.378, "energy_above_hull_meV_per_atom": 47, "cohesive_energy_eV_per_atom": 5.9, "band_gap_eV": 0.0, "states_at_fermi_level_per_eV_per_atom": 0.45, "unenhanced_sommerfeld_coefficient_mJ_per_K2_per_mol_of_atoms": 1.06, "density_g_per_cm3": 8.54, "volume_Å3_per_atom": 10.77, "magnetic_order": "antiferromagnetic", "kind_of_order_is_decided_in_this_method": true, "net_moment_μB_per_formula_unit": 0.0, "dimensions_of_bonding": 3, "is_polar": false, "nearest_neighbours_Å": {"Co–B": 2.08, "Nb–B": 2.44}, "neighbours": {"Nb": "3 B (2 at 2.44 and 1 at 2.45 Å), 10 Co at 2.60 to 2.91 Å and 3 Nb (2 at 3.13 and 1 at 3.15 Å) [1 more B at 3.25 Å]", "Co1": "3 B (1 at 2.11, 1 at 2.14 and 1 at 2.43 Å), 5 Co at 2.34 to 2.81 Å and 5 Nb at 2.60 to 2.91 Å", "Co2": "3 B (2 at 2.08 and 1 at 2.13 Å), 5 Co at 2.47 to 2.81 Å and 5 Nb at 2.62 to 2.76 Å", "B": "6 Co (5 at 2.08 to 2.14 and 1 at 2.43 Å) and 3 Nb (2 at 2.44 and 1 at 2.45 Å)"}, "lowest_mixture_of_other_formulas": [{"formula": "NbB", "space_group": "Cmcm", "share_of_atoms": 0.5, "formation_energy_eV_per_atom": -0.851, "structure_is_from": "the Materials Project"}, {"formula": "Co", "share_of_atoms": 0.5}], "energy_above_that_mixture_meV_per_atom": 47}, "structure": {"cell": {"a": 4.594, "b": 6.401, "c": 6.249, "beta": 110.29}, "sites": [["Nb", "4e", 0.1176, 0.2332, 0.0288], ["Co", "4e", 0.2845, 0.5565, 0.8466], ["Co", "4e", 0.3052, 0.5556, 0.3008], ["B", "4e", 0.4481, 0.7236, 0.6136]], "relaxed_in": "r²SCAN", "before_relaxation": {"source": "a calculated one from the Materials Cloud three-dimensional crystals database, as copied in the data set Massive Atomic Diversity", "space_group": "P2_1/c", "cell": {"a": 4.557, "b": 6.302, "c": 6.197, "beta": 110.29}, "sites": [["Nb", "4e", 0.1288, 0.2325, 0.0322], ["Co", "4e", 0.2765, 0.5581, 0.8455], ["Co", "4e", 0.3016, 0.5542, 0.2987], ["B", "4e", 0.4363, 0.7198, 0.6114]]}}, "notes_on_the_results": {"notes": ["Another structure of this formula, one from Alexandria in space group Pnma, lies 28 meV per atom above the crystal."]}, "run_times": {"relaxation_and_ground_state": ["r²SCAN single point (16 atoms, 60 k-points, spin-polarised): 23 s on 4 vCPUs (AMD EPYC).", "r²SCAN single point, 21 runs: from 6 s (16 atoms, 280 k-points, light settings) to 94 s (32 atoms, 160 k-points, spin-polarised, light settings) on 16 vCPUs (AMD EPYC), summing to 15 min.", "r²SCAN relaxation, 4 runs (spin-polarised): from 30 s (16 atoms, 210 k-points, 6 steps) to 62 s (32 atoms, 105 k-points, 7 steps) on 16 vCPUs (AMD EPYC), summing to 3.0 min.", "r²SCAN single point, with its SCF unconverged (16 atoms, 280 k-points, spin-polarised, light settings): 6.7 min on 16 vCPUs (AMD EPYC).", "r²SCAN single point (16 atoms, 280 k-points, spin-polarised, light settings): 3.4 min on 32 vCPUs (AMD EPYC).", "r²SCAN single point with band energies, 2 runs (32 atoms, 288 k-points, bands at 197 k-points, spin-polarised): 2.7 to 3.0 min each on 16 vCPUs (AMD EPYC).", "Together these used 9.8 vCPU-hours."]}}